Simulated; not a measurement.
{"formula": "Zn3(VO)2(PO4)4", "space_group": "Fmm2", "property": "orbital make-up of the electronic states", "method": {"name": "r²SCAN, with Löwdin's projections of the states", "program": "our DFT code", "known_error": "In our tests on 61 crystals, our DFT code and VASP agreed within 0.05 eV on a centre and 1 point on a share nine times in ten, but another choice of orbitals often changes a share by 10 to 60% of itself, and typically moves a centre by 0.1 eV, or by 0.3 for an early metal's d and 0.7 for a metal's p."}, "notes": ["Our DFT code projects the states on free atoms' orbitals, made orthogonal by Löwdin's method, and our own script averages over energy, so counts and shares are approximate.", "A shell's centre is the mean energy of the middle 80% of its filled states, over all its element's atoms, and its marks are the means around their 10% and 90% points. Its count includes its share of the bonds, so a formally empty shell has one too.", "What a shell has below the lowest energy that is counted, as in the 2s bands of N, O and F, is left out, so its count can be short.", "In our tests against measurement (in arXiv:1505.05245 and arXiv:2007.11150), r²SCAN put the d states of Zn and Cd 1.6 to 3.2 eV too high.", "Energies are from the valence-band top, and states are counted down to −12 eV, or −17 for Zn 3d. A shell may have gaps between its marks, so its centre is a mean and needn't be a level. Weight in a distant band can pull a mark far out, and the centre too.", "The shares of the highest filled and the lowest empty state are means over any states that are degenerate with them. Those within 0.3 eV can differ, since a flatter band nearby can outweigh that state.", "The rest of the states lies in shells that aren't named, such as most elements' outer s, or in no orbital, as between the atoms. Most metals' empty p shells aren't projected on, so their neighbours' counts and shares take in part of that weight.", "The remaining notes are on the crystal's structure and ground state.", "The gap in r²SCAN is typically 20 to 30% too narrow, by our tests."], "structure": {"cell": {"a": 12.156, "b": 12.318, "c": 9.282}, "sites": [["Zn", "4a", 0, 0, 0], ["Zn", "8c", 0, 0.119, 0.3936], ["V", "8b", 0.25, 0.25, 0.2121], ["P", "8c", 0, 0.1889, 0.7412], ["P", "8d", 0.1953, 0, 0.2383], ["O", "8b", 0.25, 0.25, 0.0437], ["O", "8c", 0, 0.1161, 0.8673], ["O", "8c", 0, 0.1416, 0.5935], ["O", "8d", 0.1109, 0, 0.3637], ["O", "8d", 0.1398, 0, 0.0939], ["O", "16e", 0.0985, 0.2274, 0.2623], ["O", "16e", 0.2318, 0.1027, 0.7586]], "relaxed_in": "r²SCAN", "starting_structure": "a calculated one from the Alexandria database"}, "values": {"filled_shells": {"Zn 3d": {"electrons_per_atom": 9.9, "centre_eV": -3.9, "lower_mark_eV": -5.7, "upper_mark_eV": -1.7}, "V 3d": {"electrons_per_atom": 2.9, "centre_eV": -3.86, "lower_mark_eV": -6.5, "upper_mark_eV": -1.9}, "P 3p": {"electrons_per_atom": 1.0, "centre_eV": -5.14, "lower_mark_eV": -6.7, "upper_mark_eV": -2.1}, "O 2p": {"electrons_per_atom": 5.0, "centre_eV": -2.99, "lower_mark_eV": -6.6, "upper_mark_eV": -0.5}}, "shares_within_0.3_eV_of_the_valence_band_top_percent": {"O 2p": 89, "Zn 3d": 8, "V 3d": 1, "P 3p": 1, "the rest": 1}, "shares_within_0.3_eV_of_the_conduction_band_bottom_percent": {"V 3d": 79, "O 2p": 17, "P 3p": 1, "the rest": 3}, "shares_of_the_highest_filled_state_percent": {"O 2p": 87, "Zn 3d": 11, "P 3p": 1, "the rest": 1}, "shares_of_the_lowest_empty_state_percent": {"V 3d": 82, "O 2p": 12, "the rest": 6}}, "ground_state": {"method": "r²SCAN", "program": "our DFT code", "energy_above_hull_meV_per_atom": 48, "magnetic_order": "none"}, "run_times": {"this_property": ["Our DFT code, r²SCAN single point with density of states (27 atoms, 4×4×4 k-mesh, 9×9×9 k-mesh for the density of states): 68 s on 16 vCPUs (AMD EPYC)."]}}